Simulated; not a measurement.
{"material": "amorphous SiO₂/largely crystalline HfO₂ with an oxide layer of 75% La and 25% Hg", "family": "dipole layers between amorphous silica and largely crystalline hafnia", "design": {"dopant": "La", "codopant": "Hg", "share": 25}, "added_cations_1e14_per_cm2": {"Hg": 1.81, "La": 5.44}, "method": "Learned potentials made this structure. NEP89 quenched the two films, and PET-MAD relaxed them, and then, with every mass set to 25 u, melted the middle of the stack at 5000 K, held it at 3200 K for 4.5 ps, cooled it to 1400 K in 9 ps and then to 100 K, and relaxed it. r²SCAN at 500 eV (PAW, Γ point, dipole correction) then relaxed it for up to 12 steps, towards 0.12 eV/Å. Atoms tagged 0 stayed where the potentials put them, and those tagged 2 moved as one body. The undoped stacks' and crystalline oxides' values were calculated beforehand in the DFT code, with the same PAW files. A threshold shift is the vacuum step of a blank, which is the same stack with a layer of HfO₂, less this stack's.", "check_against_measurements": "This method missed its check: for six elements, differences between mean shifts were 0.32 V off, where 0.25 was allowed and predicting no change gives 0.44. That supports a large change's direction, and not its size. The other quantities are unchecked. No measured shift was compared for Hg.", "limits": "There is no silicon channel, gate metal or fixed charge, and the layer was put at the interface by hand. The potentials have no explicit long-range electrostatics. PET-MAD's energies favour large dipoles more than r²SCAN's do, so it probably exaggerates differences between layers. The slab's free faces can set its gap. The melt's height is fixed by an assumed volume for each oxide, which the added thickness mostly repeats.", "note": "This is one small glass. Its step scatters from glass to glass by 0.6 to 1.2 V, depending on the layer, so only the mean of many is a prediction. A state's shares are as the DFT code divides it among the atoms, and another division would give other shares.", "zero_of_the_shifts": "The blank only adds HfO₂ to HfO₂, which should shift nothing, yet its vacuum step lies 0.26 ± 0.05 V from that of the stack with no layer, for an unknown cause. So the zero of these shifts is unsure by about that much, and those from the blank were mostly more negative than the measured ones.", "threshold_shift_of_all_cells_V": {"mean": -0.756, "standard_error": 0.068, "cells": 102, "mean_from_the_stack_with_no_layer": -0.483}, "r2SCAN": {"vacuum_step_hafnia_less_silica_eV": -0.648, "slab_gap_eV": 2.525, "highest_filled_state_shares": {"O": 0.95, "Si": 0.0, "Hf": 0.05, "La": 0.0, "Hg": 0.0}, "lowest_empty_state_shares": {"O": 0.51, "Si": 0.03, "Hf": 0.04, "La": 0.02, "Hg": 0.4}, "threshold_shift_V": -1.351, "largest_force_left_eV_per_angstrom": 0.049, "dopants": {"Hg": {"effective_coordination_number": 2.89, "oxygen_bond_angstrom": 2.174, "share_of_its_oxygens_on_Si": 0.67, "share_of_its_oxygens_on_Hf": 0.33}, "La": {"effective_coordination_number": 5.79, "oxygen_bond_angstrom": 2.439, "share_of_its_oxygens_on_Si": 0.27, "share_of_its_oxygens_on_Hf": 0.76}}, "Si_O_Si_bridges": 44, "oxygens_on_one_Si": 8, "O_O_bonds": 0}, "HSE06_on_that_structure": {"vacuum_step_hafnia_less_silica_eV": -0.701, "slab_gap_eV": 3.691}, "structure_from_the_learned_potentials": {"cell_angstrom": [10.5, 10.5, 29.0], "elements": "O O O O Si O O Si O O O Si O O Si O O Si O O O O O O O O O O Si O Si O Si O O Si O Si O O O O Si O Si O O Si O O Si Si Si O O Si O O O O O Si Si O Si Si O Si Si Si O O O O O O O O O O O Hf Hf O Hf Hf O O O O O O O O O O O O O Hf O Hf O Hf O O O Hf O O O O Hf O O O O O Hf O Hf O Hf Hf Hf Hf Hf Hf Hf Hf O O O Hf Hf O O Hf O O O Hf O Hf La O La O O O O La O O O O La La Hg O La Hg O", "tags": "1011110101001111001100110100100110001000100101010101011100000001010010011121111122212121112221212222221212111222111122121121111121221222222211121111111111111111111", "positions_angstrom": [[1.103, 1.846, 9.767], [8.316, 8.392, 5.233], [4.977, 3.634, 11.411], [2.095, 6.945, 13.23], [3.749, 6.753, 13.24], [8.233, 5.159, 12.456], [6.318, 6.711, 5.054], [5.473, 2.126, 11.669], [1.421, 1.264, 5.308], [6.023, 9.282, 10.052], [6.534, 1.057, 5.733], [5.37, 5.598, 5.746], [3.607, 9.9, 9.881], [4.169, 5.111, 9.403], [7.369, 8.995, 10.864], [0.428, 3.178, 11.965], [9.181, 1.003, 5.375], [1.27, 0.757, 8.605], [7.696, 10.111, 11.996], [9.276, 1.401, 10.873], [0.269, 9.429, 5.509], [5.67, 9.144, 5.541], [7.49, 7.604, 11.688], [3.173, 7.532, 8.725], [2.613, 5.385, 7.349], [6.461, 5.558, 10.507], [7.86, 4.992, 7.911], [8.038, 2.604, 7.091], [4.943, 5.117, 10.807], [3.978, 0.631, 5.509], [2.709, 4.539, 5.965], [8.977, 6.036, 10.007], [2.508, 8.75, 9.603], [3.137, 3.019, 6.262], [5.168, 0.045, 7.807], [8.206, 8.943, 8.133], [1.274, 9.681, 9.082], [0.126, 0.5, 5.892], [1.202, 4.577, 5.373], [2.591, 0.856, 7.678], [4.678, 1.663, 12.986], [9.595, 8.329, 7.555], [6.825, 8.054, 5.816], [4.202, 6.113, 11.813], [2.78, 1.459, 6.178], [5.332, 1.286, 10.281], [8.992, 4.563, 5.571], [7.826, 6.085, 11.164], [10.44, 6.802, 5.581], [6.091, 6.497, 16.131], [10.389, 5.257, 6.054], [1.248, 8.14, 12.407], [3.793, 6.082, 8.19], [1.025, 9.525, 13.192], [9.627, 3.628, 9.608], [8.318, 1.146, 12.149], [3.939, 5.173, 5.077], [8.042, 10.459, 7.568], [7.034, 8.044, 7.445], [0.086, 0.824, 7.504], [4.993, 6.322, 7.147], [9.786, 8.22, 5.939], [7.77, 4.099, 6.561], [8.478, 8.957, 9.709], [9.235, 4.966, 8.78], [5.04, 10.424, 9.43], [6.305, 4.276, 5.903], [5.329, 0.082, 6.184], [10.369, 2.568, 10.564], [7.97, 1.132, 6.456], [10.423, 5.112, 7.688], [2.01, 8.128, 10.992], [4.474, 6.871, 20.3], [9.146, 6.68, 14.923], [5.748, 7.018, 23.891], [10.059, 10.024, 15.833], [2.532, 2.655, 18.813], [5.553, 0.465, 15.716], [0.836, 1.962, 16.942], [4.899, 8.501, 18.218], [8.511, 1.767, 22.129], [1.791, 8.764, 23.518], [4.377, 0.015, 22.418], [2.531, 0.95, 14.85], [9.625, 3.517, 22.418], [8.078, 6.974, 16.516], [5.789, 5.262, 21.935], [5.425, 4.68, 18.029], [1.786, 7.769, 19.334], [8.583, 2.126, 17.771], [8.19, 7.013, 23.944], [2.939, 0.015, 23.942], [3.262, 5.265, 22.13], [4.437, 8.155, 13.518], [0.498, 7.017, 23.89], [0.448, 4.738, 18.34], [5.748, 3.514, 23.893], [0.541, 8.763, 21.933], [2.939, 3.514, 23.946], [1.79, 5.264, 23.518], [8.19, 0.014, 23.942], [7.043, 8.764, 23.519], [7.203, 9.859, 19.168], [1.791, 1.762, 23.518], [9.794, 3.643, 20.36], [0.539, 5.265, 21.931], [3.983, 0.005, 20.02], [3.056, 9.155, 18.712], [7.15, 6.798, 19.528], [3.262, 1.766, 22.129], [8.513, 8.764, 22.129], [8.51, 5.266, 22.128], [9.147, 5.194, 19.314], [4.418, 3.764, 20.36], [9.825, 6.863, 20.263], [9.748, 10.349, 20.252], [8.19, 3.516, 23.945], [5.789, 1.757, 21.936], [1.635, 3.83, 16.855], [0.538, 1.756, 21.934], [7.081, 3.383, 17.658], [1.163, 10.129, 18.423], [7.042, 1.763, 23.52], [10.364, 8.655, 19.417], [4.382, 1.778, 14.949], [5.824, 5.295, 19.865], [4.239, 1.988, 19.455], [1.298, 0.151, 16.36], [4.376, 3.516, 22.422], [6.11, 8.472, 19.808], [2.939, 7.014, 23.943], [5.79, 8.762, 21.935], [10.28, 7.453, 12.391], [9.627, 0.016, 22.416], [7.042, 5.264, 23.52], [3.262, 8.765, 22.128], [0.499, 3.517, 23.887], [4.377, 7.017, 22.419], [5.749, 0.016, 23.891], [0.498, 0.015, 23.89], [9.215, 8.117, 17.856], [4.547, 5.081, 16.254], [2.935, 9.44, 16.738], [9.627, 7.015, 22.416], [0.145, 1.807, 19.325], [3.528, 3.268, 16.028], [5.0, 8.666, 15.647], [4.022, 5.682, 14.41], [7.438, 8.771, 15.675], [7.061, 2.182, 12.098], [7.391, 4.054, 19.586], [9.178, 8.991, 13.952], [9.125, 1.079, 13.522], [0.805, 4.288, 15.193], [5.686, 1.964, 18.154], [8.321, 5.115, 17.407], [0.064, 5.316, 13.431], [7.802, 0.046, 17.163], [7.106, 4.392, 13.996], [6.124, 3.532, 15.558], [2.198, 5.508, 19.753], [0.99, 1.451, 13.337], [2.91, 5.46, 17.364]]}, "structure_after_r2SCAN": {"cell_angstrom": [10.5, 10.5, 29.0], "elements": "O O O O Si O O Si O O O Si O O Si O O Si O O O O O O O O O O Si O Si O Si O O Si O Si O O O O Si O Si O O Si O O Si Si Si O O Si O O O O O Si Si O Si Si O Si Si Si O O O O O O O O O O O Hf Hf O Hf Hf O O O O O O O O O O O O O Hf O Hf O Hf O O O Hf O O O O Hf O O O O O Hf O Hf O Hf Hf Hf Hf Hf Hf Hf Hf O O O Hf Hf O O Hf O O O Hf O Hf La O La O O O O La O O O O La La Hg O La Hg O", "tags": "1011110101001111001100110100100110001000100101010101011100000001010010011121111122212121112221212222221212111222111122121121111121221222222211121111111111111111111", "positions_angstrom": [[1.116, 1.868, 9.74], [8.316, 8.392, 5.233], [5.001, 3.484, 11.279], [2.111, 6.866, 13.192], [3.759, 6.692, 13.204], [8.329, 5.105, 12.429], [6.318, 6.711, 5.054], [5.576, 2.021, 11.578], [1.421, 1.264, 5.308], [5.981, 9.125, 10.017], [6.534, 1.057, 5.733], [5.37, 5.598, 5.746], [3.605, 9.898, 9.877], [4.198, 5.114, 9.39], [7.335, 8.926, 10.85], [0.372, 3.101, 11.959], [9.181, 1.003, 5.375], [1.27, 0.757, 8.605], [7.65, 10.07, 11.952], [9.29, 1.314, 10.782], [0.269, 9.429, 5.509], [5.67, 9.144, 5.541], [7.508, 7.554, 11.696], [3.185, 7.542, 8.694], [2.613, 5.385, 7.349], [6.476, 5.494, 10.572], [7.86, 4.992, 7.911], [8.038, 2.604, 7.091], [4.962, 5.006, 10.796], [3.978, 0.631, 5.509], [2.709, 4.539, 5.965], [8.97, 6.048, 9.978], [2.51, 8.743, 9.594], [3.137, 3.019, 6.262], [5.168, 0.045, 7.807], [8.206, 8.943, 8.133], [1.278, 9.682, 9.079], [0.126, 0.5, 5.892], [1.202, 4.577, 5.373], [2.591, 0.856, 7.678], [4.781, 1.454, 12.842], [9.595, 8.329, 7.555], [6.825, 8.054, 5.816], [4.155, 5.845, 11.884], [2.78, 1.459, 6.178], [5.496, 1.179, 10.198], [8.992, 4.563, 5.571], [7.864, 6.036, 11.176], [10.44, 6.802, 5.581], [6.309, 6.091, 15.996], [10.389, 5.257, 6.054], [1.249, 8.044, 12.364], [3.793, 6.082, 8.19], [0.999, 9.396, 13.181], [9.614, 3.621, 9.606], [8.364, 1.064, 12.086], [3.939, 5.173, 5.077], [8.042, 10.459, 7.568], [7.034, 8.044, 7.445], [0.086, 0.824, 7.504], [4.993, 6.322, 7.147], [9.786, 8.22, 5.939], [7.77, 4.099, 6.561], [8.458, 8.945, 9.708], [9.235, 4.966, 8.78], [5.063, 10.335, 9.414], [6.305, 4.276, 5.903], [5.329, 0.082, 6.184], [10.35, 2.529, 10.538], [7.97, 1.132, 6.456], [10.423, 5.112, 7.688], [2.029, 8.068, 10.958], [4.587, 6.389, 20.15], [9.338, 6.45, 14.864], [5.878, 6.533, 23.741], [10.091, 9.707, 15.744], [2.822, 2.019, 18.588], [5.615, 0.099, 15.568], [1.001, 1.544, 16.783], [4.987, 8.033, 18.016], [8.64, 1.281, 21.979], [1.92, 8.278, 23.368], [4.507, -0.47, 22.268], [2.597, 0.663, 14.685], [9.754, 3.032, 22.268], [8.239, 6.65, 16.445], [5.918, 4.776, 21.785], [5.573, 4.293, 17.87], [1.958, 7.357, 19.16], [8.745, 1.777, 17.583], [8.32, 6.528, 23.794], [3.068, -0.471, 23.792], [3.391, 4.78, 21.98], [4.5, 8.087, 13.299], [0.627, 6.531, 23.74], [0.634, 4.193, 18.222], [5.878, 3.029, 23.743], [0.67, 8.278, 21.782], [3.068, 3.029, 23.795], [1.92, 4.779, 23.367], [8.319, -0.471, 23.792], [7.172, 8.278, 23.369], [7.216, 9.477, 19.157], [1.92, 1.277, 23.368], [9.911, 3.141, 20.216], [0.668, 4.78, 21.781], [4.184, -0.513, 19.863], [3.17, 8.765, 18.488], [7.239, 6.404, 19.379], [3.391, 1.28, 21.979], [8.642, 8.278, 21.978], [8.64, 4.78, 21.978], [9.341, 4.712, 19.168], [4.575, 3.291, 20.195], [10.006, 6.386, 20.097], [9.888, 9.914, 20.096], [8.319, 3.031, 23.795], [5.918, 1.271, 21.786], [1.795, 3.393, 16.684], [0.668, 1.27, 21.784], [7.262, 3.042, 17.444], [1.267, 9.688, 18.226], [7.171, 1.277, 23.37], [10.529, 8.225, 19.308], [4.467, 1.41, 14.785], [5.979, 4.845, 19.723], [4.516, 1.488, 19.318], [1.394, -0.266, 16.162], [4.505, 3.03, 22.272], [6.143, 8.029, 19.669], [3.068, 6.529, 23.793], [5.919, 8.277, 21.785], [10.307, 7.314, 12.3], [9.757, -0.47, 22.266], [7.171, 4.779, 23.37], [3.391, 8.279, 21.978], [0.628, 3.031, 23.737], [4.506, 6.531, 22.269], [5.878, -0.47, 23.741], [0.627, -0.47, 23.74], [9.325, 7.772, 17.788], [4.682, 4.749, 16.141], [3.049, 9.042, 16.515], [9.756, 6.53, 22.266], [0.358, 1.367, 19.177], [3.678, 2.984, 15.77], [5.148, 8.262, 15.496], [4.047, 5.811, 14.532], [7.544, 8.432, 15.619], [7.149, 2.153, 12.034], [7.555, 3.651, 19.394], [9.172, 8.817, 13.867], [9.189, 0.972, 13.443], [0.964, 3.838, 15.007], [5.931, 1.556, 17.973], [8.532, 4.749, 17.255], [0.188, 5.178, 13.405], [7.854, -0.3, 17.184], [7.229, 4.23, 13.917], [6.266, 3.236, 15.396], [2.372, 5.109, 19.617], [0.98, 1.46, 13.439], [3.045, 5.008, 17.288]]}, "run_times": ["melt and quench of 2 cells with the learned potential PET-MAD, 64 runs (163 atoms): 2,840 to 6,545 s each on 4 vCPUs (AMD EPYC, Intel Xeon).", "r²SCAN relaxation, 112 runs (163 atoms): 130 to 1,193 s each on 16 vCPUs (AMD EPYC, Intel Xeon).", "HSE06 single point, 4 runs (163 atoms): 837 to 1,008 s each on 16 vCPUs (Intel Xeon)."]}